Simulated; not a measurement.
{"formula": "SnWO4", "space_group": "P2_13", "property": "electronic permittivity and Born charges", "method": {"name": "HSE06 perturbation theory, with the ions held, on the structure from r²SCAN", "program": "dft", "known_error": "In our tests of HSE06 on 19 crystals without moments, the electronic permittivity was typically 2% from the measured one, and at worst 35% too low."}, "notes": ["Those differ slightly, which adds to the error of any difference between the runs, and can by itself fail a check.", "The indices and the reflectance, at normal incidence, hold well below the gap and above the vibrations, and the polarisability is by Clausius and Mossotti's relation.", "Tensors have x along a and y in the plane of a and b, and a Born tensor is that of the atom at its site's listed position, with a row for each direction of the field. An element's sites are numbered in the structure's order.", "The structure's stability wasn't tested in HSE06.", "The values leave out spin–orbit coupling.", "The remaining notes are on the crystal's structure and ground state.", "A real form can lie above another if it is made at high pressure or temperature. DFT can also misrank two forms, as r²SCAN puts rutile above anatase, and hcp Co above bcc.", "In a wide-gap oxide of Ti, V, Nb, Ta, Mo or W, the gap in r²SCAN is typically 0 to 15% below the measured edge of absorption, by our tests.", "With spin–orbit coupling a gap in r²SCAN is usually too narrow, so it needn't be nearer the real one than the gap without."], "caution": "Some of these results are doubtful; see the notes after them.", "structure": {"cell": {"a": 7.361}, "sites": [["Sn", "4a", 0.3374, 0.3374, 0.3374], ["W", "4a", 0.6637, 0.6637, 0.6637], ["O", "4a", 0.8017, 0.8017, 0.8017], ["O", "12b", 0.0495, 0.3648, 0.2754]], "relaxed_in": "r²SCAN", "starting_structure": "a calculated one from the Open Quantum Materials Database"}, "values": {"electronic_permittivity": 3.87, "refractive_index": 1.97, "principal_refractive_indices": [1.968, 1.968, 1.968], "birefringence": 0.0, "reflectance_below_the_gap": 0.106, "electronic_polarisability_Å3_per_formula_unit": 11.6, "electronic_permittivity_tensor": [[3.87, 0, 0], [0, 3.87, 0], [0, 0, 3.87]], "born_charges_e": [{"site": "Sn", "mean": 3.72, "tensor": [[3.72, -0.02, 0.07], [0.07, 3.72, -0.02], [-0.02, 0.07, 3.72]]}, {"site": "W", "mean": 4.21, "tensor": [[4.21, 0.45, 0.01], [0.01, 4.21, 0.45], [0.45, 0.01, 4.21]]}, {"site": "O1", "mean": -1.92, "tensor": [[-1.92, -0.58, -0.82], [-0.82, -1.92, -0.58], [-0.58, -0.82, -1.92]]}, {"site": "O2", "mean": -2.0, "tensor": [[-4.07, -0.32, -1.27], [0.12, -0.77, 0.08], [-1.03, -0.04, -1.17]]}]}, "ground_state": {"method": "r²SCAN", "program": "dft", "energy_above_hull_meV_per_atom": 28, "magnetic_order": "none"}, "notes_on_the_results": {"notes": ["The field's k-mesh was a little too coarse. So HSE06's response is corrected by two thirds of the change that r²SCAN shows from that mesh to a converged one, since HSE06's electronic permittivity changed by about that share in our tests. Uncorrected, the mean electronic permittivity is 3.86.", "The remaining notes are on the crystal's structure and ground state.", "Another structure of this formula, a measured one (COD 9007595) in space group Pnna, lies 26 meV per atom below the crystal."]}, "run_times": {"this_property": ["HSE06 single point (24 atoms, 2×2×2 k-mesh): 16 s on 16 vCPUs (AMD EPYC).", "HSE06 DFPT permittivity and Born charges with their ground state (24 atoms, 2×2×2 k-mesh): 5.6 min on 16 vCPUs (AMD EPYC).", "r²SCAN DFPT permittivity and Born charges with their ground state (24 atoms, 2×2×2 k-mesh): 93 s on 4 vCPUs (AMD EPYC).", "r²SCAN DFPT permittivity and Born charges with their ground state (24 atoms, 3×3×3 k-mesh, further k-points of its own for the field's response): 15 s on 16 vCPUs (AMD EPYC).", "Together these used 1.7 vCPU-hours."]}}